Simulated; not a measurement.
{"formula": "Pd4Au4Zn", "space_group": "I4/mmm", "property": "Bader charges", "method": {"name": "r²SCAN, with Bader's analysis of the density", "program": "our DFT code", "known_error": "In our tests on over 100 crystals, our DFT code's and VASP's mean charges of an element differed by 0.01 e in the median, and by about 0.3 e at most, in perchlorates, where our DFT code's match a calculation with all the electrons."}, "notes": ["A Bader charge is not an oxidation state: in a salt it's usually smaller, and in an alloy it also counts how the atoms share the space.", "Our own script averages the atoms' charges, and gives any maximum of the density on a bond between two like atoms of a non-metal or metalloid to those atoms.", "Electrons between the atoms, as in an electride, count as an atom's unless the density has a maximum there.", "The values leave out spin–orbit coupling."], "structure": {"cell": {"a": 8.358, "c": 4.092}, "sites": [["Pd", "8i", 0.331, 0, 0], ["Au", "8h", 0.3341, 0.3341, 0], ["Zn", "2a", 0, 0, 0]], "relaxed_in": "r²SCAN", "starting_structure": "a calculated one from the Alexandria database"}, "values": {"mean_charges_e": {"Pd": -0.01, "Au": -0.17, "Zn": 0.71}, "mean_basin_volumes_Å3": {"Pd": 15.5, "Au": 17.4, "Zn": 11.2}}, "ground_state": {"method": "r²SCAN", "program": "our DFT code", "energy_above_hull_meV_per_atom": 48, "magnetic_order": "none"}, "run_times": {"this_property": ["Our DFT code, r²SCAN single point with Bader charges (9 atoms, 648 k-points): 30 s on 4 vCPUs (AMD EPYC)."]}}